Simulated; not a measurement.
{"formula": "MnFe2Ga3", "space_group": "Cmmm", "property": "magnetic ground state among collinear orders", "method": {"name": "r²SCAN", "program": "dft", "known_error": "On metals of V to Ni other than oxides and halides in our tests, it told rightly whether a magnet has a net moment or is an antiferromagnet in 82 of 96, made strong magnets' net moments 14% too large on average, and gave moments to 13 of 22 that have no magnetic order. Its competing phases and elements may have used one too. Put on one zero, their energies agreed within 0.13 meV per atom in nine of ten, but about one magnetic run in fifty ended in another state."}, "notes": ["The moments are spins alone, and a site's is that within a sphere whose radius is about 0.4 of its atom's shortest bond.", "r²SCAN puts the magnetic metals Cr, Fe and Co too low in energy beside many of their compounds, so one that has been made can seem unstable, most of all where that element is among its competing phases.", "r²SCAN can give a metal moments that are too large, or that the real one lacks, and can choose the wrong order."], "caution": "Some of these results are doubtful; see the notes after them.", "structure": {"cell": {"a": 3.744, "b": 11.332, "c": 3.743}, "sites": [["Mn", "2a", 0, 0, 0], ["Fe", "4i", 0, 0.3296, 0], ["Ga", "2c", 0.5, 0, 0.5], ["Ga", "4j", 0, 0.167, 0.5]], "relaxed_in": "r²SCAN", "starting_structure": "a calculated one from the Alexandria database"}, "values": {"magnetic_order": "antiferromagnetic", "kind_of_order_is_decided_in_this_method": true, "net_moment_μB_per_formula_unit": 0.0, "site_moments_μB": {"Mn": [3.28, -3.28], "Fe": [2.68, -2.68]}, "list_of_orders": [{"order": "the ground state's order (spins opposed in none of the Fe–Fe pairs at 2.58 Å, none of the Fe–Mn pairs at 2.68 Å, none at 3.69 Å and 2/3 of the Fe–Fe pairs at 3.84 Å)", "energy_meV_per_magnetic_atom": -95}, {"order": "parallel spins", "energy_meV_per_magnetic_atom": 0}, {"order": "spins opposed in half of the Fe–Fe pairs at 2.58 Å, half of the Fe–Mn pairs at 2.68 Å, all at 3.69 Å and all of the Fe–Fe pairs at 3.84 Å", "energy_meV_per_magnetic_atom": 61}, {"order": "spins opposed in all of the Fe–Fe pairs at 2.58 Å, none of the Fe–Mn pairs at 2.68 Å, all at 3.69 Å and 2/3 of the Fe–Fe pairs at 3.84 Å", "energy_meV_per_magnetic_atom": 79}, {"order": "Fe opposed to Mn (spins opposed in none of the Fe–Fe pairs at 2.58 Å, all of the Fe–Mn pairs at 2.68 Å, all at 3.69 Å and none of the Fe–Fe pairs at 3.84 Å)", "energy_meV_per_magnetic_atom": 96}]}, "ground_state": {"method": "r²SCAN", "program": "dft", "energy_above_hull_meV_per_atom": 9}, "notes_on_the_results": {"notes": ["By their coarse meshes of k-points, the list's energies can be several meV off.", "Spins are parallel out to 2.69 Å, and opposed in half of the Fe–Fe pairs at 3.74 Å and in half of the Mn–Mn pairs at 3.74 Å. The spins form alternating (001) layers, 3.7 Å apart.", "This is the lowest state found from 13 collinear starts. The list's distances and energies, per Mn or Fe atom, are from rougher runs with fewer k-points, on the structure relaxed from parallel spins. With the two compared states relaxed and with the full k-points, this state lies 103 meV per Mn or Fe atom below parallel spins. The list leaves out further states, from +86 up."]}}